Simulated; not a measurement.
{"title": "Dissociative adsorption, on bare cubic TaN(100), distorted: WCl₅ dissociates at its bond to Cl", "sort": "dissociative adsorption", "process": "Steps of this sort occur in chemical vapour and atomic layer deposition. These molecules and this surface are one of many combinations that were calculated for comparison, and need not be a working process.", "equation": "WCl₅ → WCl₄* + Cl*", "notation": "A star marks what is bound to the surface.", "surface": "bare cubic TaN(100), distorted", "molecules": ["WCl₅, tungsten pentachloride"], "series": [{"series": "on several surfaces: WCl₅ dissociates at its bond to Cl", "what_changes": "the surface", "here": "bare cubic TaN(100), distorted"}, {"series": "on bare cubic TaN(100), distorted: MCl₅ dissociates at its bond to Cl", "what_changes": "the central atom M", "here": "W"}], "method": {"slab": "The slab was cut from the bulk crystal, with 3 atomic layers. The lowest is held at the bulk's places. The best arrangements from annealing with the learned potential PET-MAD-S were at most 0.01 eV lower in DFT. The cell has r²SCAN+rVV10's own lattice constants. Real cubic TaN has vacancies. This perfect, thin slab distorts, which lifts one top N in four and lowers the energy by about 0.17 eV for each top Ta. That pattern is this cell's, not a measured one, and an adsorbate can change it. For this record DFT relaxed all but the 32 held atoms of the slab's 96 (Ta₄₈N₄₈), in a periodic cell of 12.41 by 12.41 Å at 90° (1.54 nm²) that is 25 Å high.", "dft": "Plane-wave PAW DFT in our DFT code, with a cutoff of 510 eV (around which the plane waves fade out), a 3×3 mesh of k-points centred on Γ, Gaussian smearing of 0.2 eV and a dipole correction. Each gas is one molecule in a box, at the same cutoff. Structures were converged on r²SCAN+rVV10's own forces, to 0.03 eV/Å unless a doubt says otherwise, by our optimiser, in which a learned potential only chooses the next point. Each energy is then a single point with a search for lower electronic states, magnetic ones included. The values in rev-vdW-DF2 and RPBE are such single points on r²SCAN+rVV10's structures, and not those methods' own minima or saddles. RPBE has no dispersion term, so can put a state that dispersion binds, as it does a large adsorbed molecule, far too high.", "search": "Paths were searched with the potential PET-MAD (PET-MAD-S 1.6, learned from r²SCAN without spin), with D3(BJ) added. From 18 choices of reacting atoms it relaxed 210 poses with the bonds half made, tried to climb from 34 of them to saddles, and drove the bonds from 20 other starts, and found 19 paths, repeats included. The choices were of these sorts: with the molecule's W brought to an N atom bonded to five Ta, and its Cl to a Ta atom bonded to five N; over one Ta atom; with the molecule's W brought to a Ta atom bonded to five N, and its Cl to a Ta atom bonded to five N; with only the ligand brought to a Ta atom bonded to five N. A second learned potential made 176 further searches for saddles and relaxed 200 poses of the adsorbed gas. 6 of the lowest paths were then tried in DFT. The record gives one that runs downhill from the gas if there is one, and otherwise the lowest, preferring those without side reactions. Each saddle has a negative curvature in DFT, and was followed down on both sides. A lower path, or another reaction altogether, may exist. Any barrier between the gas and the path's start wasn't searched for in DFT.", "zero_point_terms": "They are harmonic, from the vibrations of 16 atoms at and around the reacting bonds, with all the others held. Each is for r²SCAN+rVV10's own states, and needn't suit a method whose value is between others.", "warnings": "The optimiser's points go through the program's interface for dynamics, which can warn of a trajectory's energy whenever the search jumps to an unrelated structure. A real change of electronic state at a given structure shows against its single point, and is then listed as a doubt."}, "known_errors": ["This sort of step missed our check against measurements. Against 10 barriers from the gas to the dissociation of H₂, CH₄ and NH₃ on elemental metals, derived from experiments, r²SCAN+rVV10 was off by 0.34 eV on average (55% of their mean size), and too low in 9. Of 24 differences over 0.3 eV between those cases, r²SCAN+rVV10 had the right sign in 24, and was off by 0.26 eV (35%) on average. Most of the references are for a rigid face, where ours relaxes. That of H₂ on Ru is on the way in from the gas, where ours is a later saddle. No precursor was checked.", "In 97 random steps of this kind, searched with one potential, a second search with twice the tries found a path more than 0.1 eV lower, or one with no barrier, in 16, where barriers averaged 0.9 eV. Three slower ones hadn't ended, and neither search can find a mechanism that wasn't among its routes.", "On our structures, mostly of non-metals, VASP's single points repeated 133 of r²SCAN+rVV10's barriers to 0.008 eV on average (1% of their mean size), and 159 reaction energies to 0.012 eV (1%). A finer k-mesh moved such values by under 0.01 eV on average (under 1%), and by 0.17 eV at most.", "This face's energies depend on the slab's thickness. Molecules and reactions weren't tested so. ", "Energies are electronic ones, extrapolated to no smearing, with no zero-point, thermal or entropy terms and no spin–orbit coupling. They hold for this slab and coverage, and the slab's size wasn't varied for this case."], "doubts": ["Some of these results are doubtful; see the notes after them."], "reacting_bonds": {"site_and_mechanism": "with the molecule's W brought to a Ta atom bonded to five N, and its Cl to a Ta atom bonded to five N", "bonds_to_break": ["W97–Cl99"], "pairs_that_the_search_drew_together": ["W97–Ta74", "Cl99–Ta78"]}, "outcome": "One saddle was found on the path.", "values": [{"quantity": "barrier", "definition": "The energy of the saddle less that of the path's start.", "eV": {"r²SCAN+rVV10": 0.57, "rev-vdW-DF2": 0.54, "RPBE": 0.59}, "agreement": "The slab's 2 methods with dispersion span 0.03 eV, or 5% of r²SCAN+rVV10's value.", "zero_point_term_to_add_eV": {"r²SCAN+rVV10": -0.02}}, {"quantity": "saddle's energy from the gas", "definition": "The energy of the saddle less that of the reactants apart. It's negative where the saddle lies below the gas's level.", "eV": {"r²SCAN+rVV10": -6.7, "rev-vdW-DF2": -5.96, "RPBE": -3.77}, "agreement": "The slab's 2 methods with dispersion agree on the sign, and span 0.74 eV, or 11% of r²SCAN+rVV10's value. RPBE, without dispersion, has the same sign as r²SCAN+rVV10.", "zero_point_term_to_add_eV": {"r²SCAN+rVV10": 0.07}}, {"quantity": "reverse barrier", "definition": "The energy of the saddle less that of the path's end.", "eV": {"r²SCAN+rVV10": 0.03, "rev-vdW-DF2": 0.05, "RPBE": 0.06}, "agreement": "The slab's 2 methods with dispersion span 0.02 eV.", "zero_point_term_to_add_eV": {"r²SCAN+rVV10": 0.0}}, {"quantity": "adsorption energy", "definition": "The energy of the path's start less that of the reactants apart. It's negative where the gas binds, before it reacts. Only places near the reacting sites were searched.", "eV": {"r²SCAN+rVV10": -7.27, "rev-vdW-DF2": -6.5, "RPBE": -4.36}, "agreement": "The slab's 2 methods with dispersion agree on the sign, and span 0.77 eV, or 11% of r²SCAN+rVV10's value. RPBE, without dispersion, has the same sign as r²SCAN+rVV10.", "zero_point_term_to_add_eV": {"r²SCAN+rVV10": 0.09}}, {"quantity": "reaction energy", "definition": "The energy of the path's end less that of the reactants apart. It's negative where the step releases energy. The product is the minimum in which this path ends, and may not be the lowest.", "eV": {"r²SCAN+rVV10": -6.73, "rev-vdW-DF2": -6.01, "RPBE": -3.84}, "agreement": "The slab's 2 methods with dispersion agree on the sign, and span 0.72 eV, or 11% of r²SCAN+rVV10's value. RPBE, without dispersion, has the same sign as r²SCAN+rVV10.", "zero_point_term_to_add_eV": {"r²SCAN+rVV10": 0.06}}, {"quantity": "reaction energy to the lowest product found", "definition": "The same equation's energy, to the lowest product of a separate search over sites and conformers, which a learned potential proposed and DFT relaxed. No path to that product was calculated. This case's series take this value. Its route or site, before it relaxed: over one Ta atom. In it Ta74 is bonded to N85, N90, N86, N89, N58 and Cl101; W97 is bonded to N86, Cl101, Cl98, Cl102 and Cl100; Cl99 is bonded to Ta73.", "eV": {"r²SCAN+rVV10": -7.71, "rev-vdW-DF2": -6.9, "RPBE": -4.59}, "agreement": "The slab's 2 methods with dispersion agree on the sign, and span 0.81 eV, or 11% of r²SCAN+rVV10's value. RPBE, without dispersion, has the same sign as r²SCAN+rVV10."}], "rate_constants": {"about": "log₁₀ of rates in s⁻¹ over one saddle at one site, by harmonic transition-state theory. Each takes its method's energies, and r²SCAN+rVV10's quantum vibrations of the atoms that the zero-point terms cover, with those under 50 cm⁻¹ raised to that. The spread is that of the methods with dispersion. It isn't the whole error, since tunnelling, other paths, anharmonic motion and the other atoms' entropy are left out. None is given where a barrier is too low for the theory, or from a molecule that the method binds by under 3kT. They haven't been checked against measurements, and aren't rates of growth or etching.", "tables": [{"of": "From the path's start over the saddle. The molecule can desorb instead, so this doesn't rank gases by how readily they react.", "rates": [{"celsius": 100, "log10_per_second": {"r²SCAN+rVV10": 5.6, "rev-vdW-DF2": 6.0, "RPBE": 5.4}, "spread_in_decades": 0.4}, {"celsius": 200, "log10_per_second": {"r²SCAN+rVV10": 7.2, "rev-vdW-DF2": 7.6, "RPBE": 7.1}, "spread_in_decades": 0.4}, {"celsius": 300, "log10_per_second": {"r²SCAN+rVV10": 8.3, "rev-vdW-DF2": 8.6, "RPBE": 8.2}, "spread_in_decades": 0.3}, {"celsius": 400, "log10_per_second": {"r²SCAN+rVV10": 9.0, "rev-vdW-DF2": 9.3, "RPBE": 8.9}, "spread_in_decades": 0.3}]}, {"of": "Backwards from the path's end over the saddle.", "rates": [{"celsius": 100, "log10_per_second": {"r²SCAN+rVV10": 11.5, "rev-vdW-DF2": 11.3, "RPBE": 11.1}, "spread_in_decades": 0.2}, {"celsius": 200, "log10_per_second": {"r²SCAN+rVV10": 11.6, "rev-vdW-DF2": 11.4, "RPBE": 11.3}, "spread_in_decades": 0.2}, {"celsius": 300, "log10_per_second": {"r²SCAN+rVV10": 11.7, "rev-vdW-DF2": 11.5, "RPBE": 11.4}, "spread_in_decades": 0.2}, {"celsius": 400, "log10_per_second": {"r²SCAN+rVV10": 11.7, "rev-vdW-DF2": 11.6, "RPBE": 11.5}, "spread_in_decades": 0.1}]}]}, "notes": ["In rev-vdW-DF2 the atoms' moments differ much from r²SCAN+rVV10's in the surface before the step, the path's start, the saddle and the path's end.", "In RPBE the atoms' moments differ much from r²SCAN+rVV10's in the surface before the step, the path's start, the saddle and the path's end."], "states": {"about": "All of these are r²SCAN+rVV10's, unless a key names another method. An atom's number is its place in the cell, and a bonded neighbour is any atom within about 1.3 times the sum of the covalent radii, which at a saddle can be a mere contact. Energies count from the surface before the step, with any arriving gas far away. An imaginary wavenumber is from DFT's curvature along a direction that the optimiser's model gave, so its size is a lower limit. Atoms' moments are Hirshfeld's. Where a molecule has no bound empty level, its LUMO is a state of its box. A d band's centre is taken from 10 eV below the Fermi level to 5 eV above. The dipole is the whole cell's, and is positive where its positive end is on top.", "in_order": [{"state": "the surface before the step", "is": "a minimum", "bonded_neighbours_Å": {"Ta74": "N58 2.12, N90 2.15, N89 2.19, N86 2.20, N85 2.38", "Ta78": "N62 2.13, N90 2.15, N89 2.21, N94 2.26, N93 2.32"}, "bader_charges_e": {"Ta74": 1.82, "Ta78": 1.81}, "moments_muB": {"cell": 0.12, "Ta74": -0.01, "Ta78": 0.02}, "work_function_eV": 3.34, "d_band_centres_from_the_fermi_level_eV": {"Ta74": -0.02, "Ta78": -0.02}, "dipole_e_Å": 0.33}, {"state": "the arriving gas", "is": "a molecule of WCl₅", "lengths_Å": {"W97–Cl99": 2.24}, "bonded_neighbours_Å": {"W97": "Cl102 2.23, Cl101 2.23, Cl99 2.24, Cl100 2.31, Cl98 2.31", "Cl99": "W97 2.24"}, "bader_charges_e": {"W97": 2.25, "Cl99": -0.43}, "moments_muB": {"molecule": 1.0, "W97": 0.74}, "homo_lumo_gap_eV": {"r²SCAN+rVV10": 0.53}}, {"state": "the path's start", "is": "a minimum", "energy_eV": -7.27, "lengths_Å": {"W97–Cl99": 2.42, "W97–Ta74": 2.7, "Cl99–Ta78": 3.75}, "bonded_neighbours_Å": {"Ta74": "N85 2.21, N86 2.23, N90 2.24, N89 2.32, N58 2.33, Cl99 2.41", "Ta78": "N62 2.12, N93 2.16, N94 2.21, N89 2.21, N90 2.27", "W97": "N86 2.18, Cl102 2.40, Cl100 2.42, Cl99 2.42, Cl101 2.51, Cl98 2.51", "Cl99": "Ta74 2.41, W97 2.42"}, "bader_charges_e": {"Ta74": 1.98, "Ta78": 1.86, "W97": 1.46, "Cl99": -0.57, "sum over the atoms from the gas": -1.52}, "moments_muB": {"cell": -0.15, "Ta74": -0.01, "Ta78": 0.01, "W97": 0.06, "Cl99": 0.0}, "work_function_eV": 4.73, "dipole_e_Å": -0.9, "other_bonds_since_the_reactants": "Ta70–Cl98, Ta71–Cl101, Ta74–Cl99, Ta75–Cl100 and N86–W97 formed, and Ta34–N93, Ta36–N95 and Ta41–N88 parted"}, {"state": "the saddle", "is": "a saddle", "energy_eV": -6.7, "lengths_Å": {"W97–Cl99": 3.12, "W97–Ta74": 2.65, "Cl99–Ta78": 2.77}, "imaginary_wavenumber_per_cm": 77, "bonded_neighbours_Å": {"Ta74": "N85 2.22, N86 2.23, N90 2.24, N89 2.30, N58 2.42, Cl99 2.53", "Ta78": "N62 2.18, N89 2.21, N93 2.22, N90 2.24, N94 2.25, Cl99 2.77", "W97": "N86 2.18, Cl102 2.33, Cl100 2.42, Cl101 2.50, Cl98 2.54", "Cl99": "Ta74 2.53, Ta78 2.77"}, "bader_charges_e": {"Ta74": 1.94, "Ta78": 1.94, "W97": 1.33, "Cl99": -0.63, "sum over the atoms from the gas": -1.7}, "moments_muB": {"cell": 0.27, "Ta74": 0.0, "Ta78": 0.0, "W97": 0.0, "Cl99": 0.0}, "work_function_eV": 4.5, "dipole_e_Å": -0.65, "other_bonds_since_the_reactants": "Ta70–Cl98, Ta71–Cl101, Ta74–Cl99, Ta75–Cl100 and N86–W97 formed"}, {"state": "the path's end", "is": "a minimum", "energy_eV": -6.73, "lengths_Å": {"W97–Cl99": 3.52, "W97–Ta74": 2.65, "Cl99–Ta78": 2.53}, "bonded_neighbours_Å": {"Ta74": "N90 2.21, N86 2.24, N85 2.25, N89 2.28, N58 2.51, Cl99 2.67", "Ta78": "N62 2.21, N93 2.21, N89 2.23, N94 2.24, N90 2.26, Cl99 2.53", "W97": "N86 2.15, Cl102 2.31, Cl100 2.42, Cl98 2.52, Cl101 2.55", "Cl99": "Ta78 2.53, Ta74 2.67"}, "bader_charges_e": {"Ta74": 1.91, "Ta78": 1.97, "W97": 1.3, "Cl99": -0.64, "sum over the atoms from the gas": -1.73}, "moments_muB": {"cell": 0.21, "Ta74": -0.01, "Ta78": 0.0, "W97": 0.01, "Cl99": 0.0}, "work_function_eV": 4.42, "dipole_e_Å": -0.58, "other_bonds_since_the_reactants": "Ta70–Cl98, Ta71–Cl101, Ta74–Cl99, Ta75–Cl100 and N86–W97 formed"}]}, "structures": {"about": "Positions in Å of the reacting groups and the atoms that hold them, with the vacuum along +z. The slab is periodic in its plane, so two bonded atoms may be printed a cell apart. The minima and saddles are r²SCAN+rVV10's.", "the path's start": "N58 10.89 7.58 8.19; N62 13.98 7.94 8.12; Ta70 7.71 7.62 10.24; Ta71 7.72 11.00 10.23; Ta74 10.87 7.85 10.50; Ta75 10.87 10.77 10.50; Ta78 14.10 7.65 10.22; N85 9.39 6.19 10.47; N86 9.19 9.31 10.34; N89 12.46 6.17 10.31; N90 12.55 9.30 10.30; N93 15.54 6.19 10.90; N94 15.52 9.30 10.54; W97 9.71 9.31 12.46; Cl98 7.84 7.65 12.69; Cl99 11.42 7.63 12.84; Cl100 11.41 10.99 12.84; Cl101 7.84 10.96 12.69; Cl102 9.56 9.31 14.85", "the saddle": "N58 10.86 7.60 8.19; N62 13.98 7.96 8.10; Ta70 7.72 7.59 10.24; Ta71 7.74 10.99 10.24; Ta74 10.92 7.83 10.60; Ta75 10.85 10.80 10.53; Ta78 13.95 7.68 10.26; N85 9.40 6.20 10.48; N86 9.24 9.28 10.37; N89 12.40 6.10 10.27; N90 12.49 9.38 10.22; N93 15.55 6.19 10.66; N94 15.46 9.32 10.62; W97 9.77 9.30 12.49; Cl98 7.87 7.63 12.71; Cl99 12.47 7.73 12.60; Cl100 11.43 11.02 12.87; Cl101 7.84 10.87 12.73; Cl102 10.03 8.86 14.76", "the path's end": "N58 10.87 7.60 8.17; N62 13.98 7.95 8.09; Ta70 7.72 7.59 10.24; Ta71 7.73 11.00 10.25; Ta74 10.95 7.85 10.66; Ta75 10.83 10.82 10.54; Ta78 13.97 7.69 10.28; N85 9.41 6.23 10.48; N86 9.25 9.27 10.37; N89 12.39 6.11 10.27; N90 12.47 9.39 10.23; N93 15.56 6.20 10.64; N94 15.46 9.33 10.61; W97 9.70 9.32 12.47; Cl98 7.82 7.66 12.70; Cl99 12.84 7.72 12.55; Cl100 11.33 11.06 12.89; Cl101 7.75 10.94 12.74; Cl102 10.26 8.61 14.59"}, "notes_on_the_results": {"doubts": ["By the path's start, Ta36–N95 and Ta41–N88 parted too. The equation doesn't show that, and the energies include it."]}, "run_times": ["search for the step's paths with the learned potential PET-MAD and D3(BJ) (102 atoms): 3,112 s on 16 vCPUs (Intel Xeon).", "first guesses at the step's saddles with the learned potential PET-MAD and D3(BJ) (102 atoms): 288 s on 16 vCPUs (Intel Xeon).", "searches for saddles and their ends with a learned potential, and not DFT, 3 runs (102 atoms): 40 to 138 s each on one shared H100.", "turning groups about their bonds, with no energies: 3 s on 4 vCPUs (Intel Xeon).", "relaxations with a learned potential, and not DFT, 2 runs (102 atoms): 35 to 65 s each on one shared H100.", "checks of the proposed structures with the learned potential PET-MAD and D3(BJ), 2 runs (102 atoms): 24 to 143 s each on 8 vCPUs (Intel Xeon).", "r²SCAN+rVV10 relaxation in our DFT code, with the learned potential PET-MAD choosing the steps (96 atoms): 511 s on 16 vCPUs (AMD EPYC).", "r²SCAN+rVV10 single point in our DFT code, with a search for lower electronic states (96 atoms): 11,662 s on 16 vCPUs (AMD EPYC).", "r²SCAN+rVV10 relaxation of a molecule in our DFT code, with the learned potential PET-MAD choosing the steps (6 atoms): 114 s on 8 vCPUs (AMD EPYC).", "r²SCAN+rVV10 single point of a molecule in our DFT code, with a search for lower electronic states (6 atoms): 55 s on 8 vCPUs (AMD EPYC).", "r²SCAN+rVV10 search for saddles and their ends in our DFT code, with the learned potential PET-MAD choosing the steps, 6 runs (102 atoms): 6,248 to 56,063 s each on 32 vCPUs (AMD EPYC, Intel Xeon).", "r²SCAN+rVV10 single point in our DFT code, with a search for lower electronic states, 10 runs (102 atoms): 1,991 to 7,561 s each on 32 vCPUs (AMD EPYC, AMD EPYC 9755, Intel Xeon, Intel Xeon 6975P-C).", "r²SCAN+rVV10 relaxation in our DFT code, with the learned potential PET-MAD choosing the steps, 7 runs (102 atoms): 2,594 to 11,284 s each on 32 vCPUs (AMD EPYC, Intel Xeon).", "search for the lowest product with the learned potential PET-MAD and D3(BJ) (102 atoms): 272 s on 16 vCPUs (AMD EPYC).", "rev-vdW-DF2 single point in our DFT code, with a search for lower electronic states, 2 runs (96 to 102 atoms): 491 to 817 s each on 32 vCPUs (AMD EPYC, AMD EPYC 9755).", "RPBE single point in our DFT code, with a search for lower electronic states, 2 runs (96 to 102 atoms): 547 to 1,551 s each on 32 vCPUs (AMD EPYC, Intel Xeon 6975P-C).", "rev-vdW-DF2 single point of a molecule in our DFT code, with a search for lower electronic states (6 atoms): 60 s on 8 vCPUs (AMD EPYC).", "RPBE single point of a molecule in our DFT code, with a search for lower electronic states (6 atoms): 35 s on 8 vCPUs (AMD EPYC).", "rev-vdW-DF2 single points on 3 structures in our DFT code, with a search for lower electronic states (102 atoms): 2,563 s on 32 vCPUs (AMD EPYC 9755).", "RPBE single points on 3 structures in our DFT code, with a search for lower electronic states (102 atoms): 4,231 s on 32 vCPUs (Intel Xeon 6975P-C).", "r²SCAN+rVV10 force constants by finite differences in our DFT code, 3 runs (102 atoms): 14,629 to 17,681 s each on 32 vCPUs (AMD EPYC 9755, Intel Xeon 6975P-C).", "r²SCAN+rVV10 force constants by finite differences in our DFT code (6 atoms): 316 s on 8 vCPUs (AMD EPYC).", "r²SCAN+rVV10 force constants by finite differences in our DFT code (96 atoms): 7,098 s on 16 vCPUs (Intel Xeon)."]}